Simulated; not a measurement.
{"material": "Al(111) on ScPO₄(100) (zircon structure)", "family": "metal films on ceramics with which they would react", "design": {"metal": "Al(111)", "substrate": "ScPO4(100)"}, "interface": "Al(111) on ScPO₄(100) (zircon structure)", "metal_structure": "fcc", "model": "A clean film on a clean face, at 0 K. It is strained to a common cell with at least six of its atoms to a layer, and never to a smaller one or a multiple of that, even where the two lattices match, so it usually meets the face at many different sites. The work of adhesion is the work to part them, or twice the metal's surface energy if that is less. The contact angle follows from it by the Young–Dupré equation.", "method": "r²SCAN+rVV10 with PAW at 450 eV, in the DFT code. The learned potential PET-MAD searched for the face's reconstruction and the film's placing, and DFT relaxed the lowest that it found, with the ceramic's lower half held and the film's outer layers rigid. There is no dipole correction. Each material's crystal and surface energy, and an insulator's band edges, were calculated once beforehand, and aren't among this design's timed runs.", "check_against_measurements": {"summary": "This method failed its check. On 45 pairs that would react, changes in the work of adhesion were 1.3 J/m² from those of liquid drops, mostly read at second hand, where 0.45 was allowed and predicting none gives 0.94. Under half of the large changes had the right sign. The drops' works were divided by 0.78, for temperature. A real drop lies on the products of its reaction, while this film lies on the unreacted crystal. The angle was not scored, and the height and any barrier are unchecked.", "properties": {}}, "work_of_adhesion_J_per_m2": 0.53, "work_to_part_J_per_m2": 0.53, "work_to_part_before_sides_relax_J_per_m2": 0.86, "work_to_part_by_PET_MAD_J_per_m2": 0.33, "given_back_as_sides_relax_J_per_m2": {"film": 0.09, "ceramic": 0.24}, "contact_angle_degrees": 119, "metal_surface_energy_J_per_m2": 1.03, "ceramic_surface_energy_mean_of_both_faces_J_per_m2": 0.94, "first_layer_above_highest_ceramic_atom_angstrom": 2.07, "first_layer_to_nearest_ceramic_atom": {"Al–O": {"least_angstrom": 1.97, "mean_angstrom": 2.82, "film_atoms": 16, "film_atoms_near_the_least": 5, "near_means_within_angstrom": 0.35}, "Al–Sc": {"least_angstrom": 3.38, "mean_angstrom": 3.7, "film_atoms": 16, "film_atoms_near_the_least": 8, "near_means_within_angstrom": 0.35}, "Al–P": {"least_angstrom": 3.25, "mean_angstrom": 3.7, "film_atoms": 16, "film_atoms_near_the_least": 7, "near_means_within_angstrom": 0.35}}, "in_the_top_angstrom_of_a_cell_of_the_bare_face": "2 O", "area_angstrom2": 114.0, "film_principal_strains": [0.0262, 0.0077], "angle_as_laid_between_film_shortest_in_plane_bond_and_face_shortest_repeat_degrees": 0.0, "k_mesh": [4, 2, 1], "electron_barrier_with_HSE06_edges_eV": 1.58, "ceramic_HSE06_gap_on_its_mesh_eV": 6.75, "barrier_range_over_the_middle_atoms_eV": 0.37, "barrier_definition": "The bulk's HSE06 conduction edge, lined up on the electrostatic potential at the slab's middle atoms, less the slab's r²SCAN+rVV10 Fermi level. The range is the span of those atoms' line-ups. That span is between single sites of a thin, relaxed slab, and isn't the mean's error. In 173 test designs the innermost atoms alone moved the mean by at most about 0.25 eV.", "bulk_HSE06_and_r2SCAN_edges_seconds_on_16_CPUs": 99, "crystals": ["ScPO₄ is indexed in I41/amd, with a = 6.565 Å, c = 5.790 Å, as DFT relaxed it. It started from the Crystallography Open Database's entry 9001949, which PET-MAD relaxed first."], "structure_relaxed_by_PET_MAD": {"cell_angstrom": [[5.79, 0.0, 0.0], [0.0, 19.695, 0.0], [0.0, 0.0, 29.152]], "elements": ["O", "O", "O", "O", "O", "O", "Sc", "Sc", "Sc", "Sc", "Sc", "Sc", "P", "P", "P", "O", "O", "O", "P", "P", "P", "O", "O", "O", "O", "O", "O", "O", "O", "O", "O", "O", "O", "O", "O", "O", "O", "O", "O", "O", "O", "O", "Sc", "Sc", "Sc", "Sc", "Sc", "Sc", "P", "P", "P", "P", "P", "P", "O", "O", "O", "O", "O", "O", "O", "O", "O", "O", "O", "O", "O", "O", "O", "O", "O", "O", "O", "O", "O", "O", "O", "O", "Sc", "Sc", "Sc", "Sc", "Sc", "Sc", "P", "P", "P", "P", "P", "P", "O", "O", "O", "O", "O", "O", "O", "O", "O", "O", "O", "O", "O", "O", "O", "O", "O", "O", "Al", "Al", "Al", "Al", "Al", "Al", "Al", "Al", "Al", "Al", "Al", "Al", "Al", "Al", "Al", "Al", "Al", "Al", "Al", "Al", "Al", "Al", "Al", "Al", "Al", "Al", "Al", "Al", "Al", "Al", "Al", "Al", "Al", "Al", "Al", "Al", "Al", "Al", "Al", "Al", "Al", "Al", "Al", "Al", "Al", "Al", "Al", "Al", "Al", "Al", "Al", "Al", "Al", "Al", "Al", "Al", "Al", "Al", "Al", "Al", "Al", "Al", "Al", "Al"], "positions_angstrom": [[3.948, 0.001, 5.501], [3.948, 6.566, 5.501], [3.948, 13.131, 5.501], [3.288, 3.282, 5.5], [3.288, 9.847, 5.5], [3.288, 16.412, 5.5], [1.54, 3.284, 6.745], [1.54, 9.849, 6.745], [1.54, 16.414, 6.745], [5.697, 0.0, 6.744], [5.697, 6.565, 6.744], [5.697, 13.13, 6.744], [2.901, 0.0, 6.591], [2.901, 6.565, 6.591], [2.901, 13.13, 6.591], [1.876, 5.397, 6.571], [1.876, 11.962, 6.571], [1.876, 18.528, 6.571], [4.336, 3.283, 6.59], [4.336, 9.848, 6.59], [4.336, 16.413, 6.59], [1.878, 1.169, 6.576], [1.878, 7.734, 6.576], [1.878, 14.299, 6.576], [5.36, 2.115, 6.573], [5.36, 8.68, 6.573], [5.36, 15.245, 6.573], [5.359, 4.452, 6.573], [5.359, 11.017, 6.573], [5.359, 17.582, 6.573], [3.805, 19.693, 7.872], [3.805, 6.563, 7.872], [3.805, 13.128, 7.872], [3.431, 3.284, 7.872], [3.431, 9.849, 7.872], [3.431, 16.414, 7.872], [0.467, 19.694, 8.785], [0.467, 6.564, 8.785], [0.467, 13.129, 8.785], [0.98, 3.283, 8.785], [0.98, 9.848, 8.785], [0.98, 16.413, 8.785], [4.342, 0.0, 9.972], [4.342, 6.565, 9.972], [4.342, 13.13, 9.972], [2.895, 3.282, 9.972], [2.895, 9.848, 9.972], [2.895, 16.413, 9.972], [5.79, 3.282, 9.972], [5.79, 9.848, 9.972], [5.79, 16.413, 9.972], [1.447, 0.0, 9.972], [1.447, 6.565, 9.972], [1.447, 13.13, 9.972], [4.815, 4.47, 9.972], [4.815, 11.035, 9.972], [4.815, 17.6, 9.972], [2.422, 5.378, 9.972], [2.422, 11.943, 9.972], [2.422, 18.508, 9.972], [4.815, 2.095, 9.972], [4.815, 8.66, 9.972], [4.815, 15.225, 9.972], [2.422, 1.187, 9.972], [2.422, 7.752, 9.972], [2.422, 14.318, 9.972], [0.953, 3.282, 11.186], [0.971, 9.826, 11.185], [0.971, 16.438, 11.184], [0.484, -0.012, 11.19], [0.484, 6.579, 11.19], [0.484, 13.13, 11.175], [3.358, 3.28, 12.114], [3.407, 9.802, 12.176], [3.404, 16.464, 12.172], [3.829, 19.667, 12.168], [3.832, 6.604, 12.169], [3.848, 13.133, 12.047], [1.402, 3.289, 13.213], [1.499, 9.88, 13.237], [1.496, 16.394, 13.232], [5.758, 19.698, 13.245], [5.761, 6.573, 13.244], [5.793, 13.136, 13.179], [2.86, 19.723, 13.358], [2.863, 6.546, 13.359], [2.934, 13.136, 13.287], [4.302, 3.289, 13.319], [4.399, 9.886, 13.345], [4.396, 16.384, 13.342], [1.85, 1.189, 13.312], [1.917, 7.754, 13.462], [1.927, 14.309, 13.32], [5.289, 2.111, 13.361], [5.348, 8.678, 13.452], [5.407, 15.235, 13.245], [1.849, 5.389, 13.306], [1.929, 11.962, 13.326], [1.911, 18.516, 13.459], [5.29, 4.466, 13.345], [5.407, 11.038, 13.248], [5.342, 17.594, 13.445], [3.856, 19.852, 14.536], [3.858, 6.416, 14.538], [3.975, 13.144, 14.4], [3.256, 3.303, 14.47], [3.451, 10.06, 14.551], [3.447, 16.216, 14.548], [5.094, 13.153, 16.778], [3.622, 30.297, 16.397], [5.224, 18.019, 16.957], [3.619, 15.689, 16.4], [8.01, 13.169, 16.856], [6.546, 30.423, 16.746], [5.747, 22.992, 16.692], [3.839, 20.317, 16.414], [8.07, 18.04, 16.975], [6.539, 15.59, 16.749], [5.215, 27.982, 16.95], [3.84, 25.665, 16.422], [8.708, 22.976, 16.383], [6.738, 20.444, 16.734], [8.049, 27.964, 16.975], [6.744, 25.527, 16.752], [6.616, 13.979, 19.066], [5.175, 31.21, 19.06], [6.682, 18.925, 19.125], [5.188, 16.4, 19.106], [3.738, 13.982, 19.058], [8.098, 31.197, 19.054], [6.735, 23.844, 19.055], [5.287, 21.38, 18.989], [3.793, 18.95, 19.116], [8.118, 16.389, 19.095], [6.641, 28.776, 19.132], [5.218, 26.256, 19.077], [3.825, 23.824, 18.967], [8.205, 21.4, 18.977], [3.752, 28.79, 19.122], [8.162, 26.25, 19.091], [8.12, 14.79, 21.349], [6.672, 12.328, 21.349], [8.12, 19.714, 21.349], [6.672, 17.252, 21.349], [5.225, 14.79, 21.349], [3.778, 12.328, 21.349], [8.12, 24.638, 21.349], [6.672, 22.176, 21.349], [5.225, 19.714, 21.349], [3.778, 17.252, 21.349], [8.12, 29.562, 21.349], [6.672, 27.1, 21.349], [5.225, 24.638, 21.349], [3.778, 22.176, 21.349], [5.225, 29.562, 21.349], [3.778, 27.1, 21.349], [5.225, 13.149, 23.652], [3.778, 30.382, 23.652], [5.225, 18.073, 23.652], [3.778, 15.611, 23.652], [8.12, 13.149, 23.652], [6.672, 30.382, 23.652], [5.225, 22.997, 23.652], [3.778, 20.535, 23.652], [8.12, 18.073, 23.652], [6.672, 15.611, 23.652], [5.225, 27.92, 23.652], [3.778, 25.458, 23.652], [8.12, 22.997, 23.652], [6.672, 20.535, 23.652], [8.12, 27.92, 23.652], [6.672, 25.458, 23.652]]}, "structure_relaxed_by_DFT": {"cell_angstrom": [[5.79, 0.0, 0.0], [0.0, 19.695, 0.0], [0.0, 0.0, 29.152]], "elements": ["O", "O", "O", "O", "O", "O", "Sc", "Sc", "Sc", "Sc", "Sc", "Sc", "P", "P", "P", "O", "O", "O", "P", "P", "P", "O", "O", "O", "O", "O", "O", "O", "O", "O", "O", "O", "O", "O", "O", "O", "O", "O", "O", "O", "O", "O", "Sc", "Sc", "Sc", "Sc", "Sc", "Sc", "P", "P", "P", "P", "P", "P", "O", "O", "O", "O", "O", "O", "O", "O", "O", "O", "O", "O", "O", "O", "O", "O", "O", "O", "O", "O", "O", "O", "O", "O", "Sc", "Sc", "Sc", "Sc", "Sc", "Sc", "P", "P", "P", "P", "P", "P", "O", "O", "O", "O", "O", "O", "O", "O", "O", "O", "O", "O", "O", "O", "O", "O", "O", "O", "Al", "Al", "Al", "Al", "Al", "Al", "Al", "Al", "Al", "Al", "Al", "Al", "Al", "Al", "Al", "Al", "Al", "Al", "Al", "Al", "Al", "Al", "Al", "Al", "Al", "Al", "Al", "Al", "Al", "Al", "Al", "Al", "Al", "Al", "Al", "Al", "Al", "Al", "Al", "Al", "Al", "Al", "Al", "Al", "Al", "Al", "Al", "Al", "Al", "Al", "Al", "Al", "Al", "Al", "Al", "Al", "Al", "Al", "Al", "Al", "Al", "Al", "Al", "Al"], "positions_angstrom": [[3.948, 0.001, 5.501], [3.948, 6.566, 5.501], [3.948, 13.131, 5.501], [3.288, 3.282, 5.5], [3.288, 9.847, 5.5], [3.288, 16.412, 5.5], [1.54, 3.284, 6.745], [1.54, 9.849, 6.745], [1.54, 16.414, 6.745], [5.697, 0.0, 6.744], [5.697, 6.565, 6.744], [5.697, 13.13, 6.744], [2.901, 0.0, 6.591], [2.901, 6.565, 6.591], [2.901, 13.13, 6.591], [1.876, 5.397, 6.571], [1.876, 11.962, 6.571], [1.876, 18.528, 6.571], [4.336, 3.283, 6.59], [4.336, 9.848, 6.59], [4.336, 16.413, 6.59], [1.878, 1.169, 6.576], [1.878, 7.734, 6.576], [1.878, 14.299, 6.576], [5.36, 2.115, 6.573], [5.36, 8.68, 6.573], [5.36, 15.245, 6.573], [5.359, 4.452, 6.573], [5.359, 11.017, 6.573], [5.359, 17.582, 6.573], [3.805, 19.693, 7.872], [3.805, 6.563, 7.872], [3.805, 13.128, 7.872], [3.431, 3.284, 7.872], [3.431, 9.849, 7.872], [3.431, 16.414, 7.872], [0.467, 19.694, 8.785], [0.467, 6.564, 8.785], [0.467, 13.129, 8.785], [0.98, 3.283, 8.785], [0.98, 9.848, 8.785], [0.98, 16.413, 8.785], [4.342, 0.0, 9.972], [4.342, 6.565, 9.972], [4.342, 13.13, 9.972], [2.895, 3.282, 9.972], [2.895, 9.848, 9.972], [2.895, 16.413, 9.972], [5.79, 3.282, 9.972], [5.79, 9.848, 9.972], [5.79, 16.413, 9.972], [1.447, 0.0, 9.972], [1.447, 6.565, 9.972], [1.447, 13.13, 9.972], [4.815, 4.47, 9.972], [4.815, 11.035, 9.972], [4.815, 17.6, 9.972], [2.422, 5.378, 9.972], [2.422, 11.943, 9.972], [2.422, 18.508, 9.972], [4.815, 2.095, 9.972], [4.815, 8.66, 9.972], [4.815, 15.225, 9.972], [2.422, 1.187, 9.972], [2.422, 7.752, 9.972], [2.422, 14.318, 9.972], [0.97, 3.283, 11.156], [0.984, 9.826, 11.156], [0.983, 16.435, 11.156], [0.47, -0.012, 11.161], [0.47, 6.579, 11.161], [0.471, 13.131, 11.149], [3.348, 3.288, 12.046], [3.396, 9.807, 12.112], [3.391, 16.465, 12.11], [3.845, 19.662, 12.104], [3.848, 6.607, 12.107], [3.864, 13.136, 11.993], [1.402, 3.288, 13.22], [1.51, 9.883, 13.295], [1.504, 16.391, 13.295], [5.748, 19.706, 13.288], [5.752, 6.568, 13.285], [5.79, 13.137, 13.206], [2.862, 19.734, 13.285], [2.864, 6.539, 13.288], [2.925, 13.138, 13.213], [4.292, 3.29, 13.255], [4.4, 9.892, 13.273], [4.396, 16.383, 13.27], [1.854, 1.195, 13.2], [1.931, 7.754, 13.396], [1.928, 14.311, 13.228], [5.279, 2.114, 13.267], [5.334, 8.675, 13.378], [5.397, 15.23, 13.161], [1.855, 5.384, 13.204], [1.932, 11.962, 13.227], [1.928, 18.52, 13.4], [5.282, 4.465, 13.262], [5.401, 11.044, 13.163], [5.331, 17.6, 13.373], [3.841, 19.888, 14.471], [3.842, 6.389, 14.476], [3.942, 13.141, 14.346], [3.25, 3.294, 14.401], [3.463, 10.065, 14.486], [3.459, 16.214, 14.484], [5.18, 13.17, 16.614], [3.705, 30.299, 16.382], [5.29, 18.055, 16.737], [3.704, 15.687, 16.369], [8.062, 13.173, 16.685], [6.604, 30.39, 16.505], [5.564, 23.001, 16.599], [3.841, 20.387, 16.385], [8.094, 18.075, 16.775], [6.604, 15.599, 16.504], [5.264, 27.956, 16.737], [3.818, 25.6, 16.392], [8.476, 22.994, 16.369], [6.73, 20.485, 16.524], [8.066, 27.947, 16.78], [6.722, 25.49, 16.543], [6.658, 13.964, 18.88], [5.201, 31.185, 18.845], [6.704, 18.916, 18.93], [5.216, 16.396, 18.882], [3.78, 13.975, 18.875], [8.135, 31.176, 18.855], [6.77, 23.815, 18.86], [5.273, 21.353, 18.82], [3.811, 18.928, 18.91], [8.154, 16.386, 18.869], [6.664, 28.761, 18.93], [5.223, 26.244, 18.87], [3.839, 23.822, 18.813], [8.208, 21.376, 18.807], [3.782, 28.772, 18.915], [8.166, 26.248, 18.896], [8.144, 14.768, 21.142], [6.696, 12.306, 21.142], [8.144, 19.692, 21.142], [6.696, 17.23, 21.142], [5.249, 14.768, 21.142], [3.802, 12.306, 21.142], [8.144, 24.616, 21.142], [6.696, 22.154, 21.142], [5.249, 19.692, 21.142], [3.802, 17.23, 21.142], [8.144, 29.54, 21.142], [6.696, 27.078, 21.142], [5.249, 24.616, 21.142], [3.802, 22.154, 21.142], [5.249, 29.54, 21.142], [3.802, 27.078, 21.142], [5.249, 13.127, 23.445], [3.802, 30.36, 23.445], [5.249, 18.051, 23.445], [3.802, 15.589, 23.445], [8.144, 13.127, 23.445], [6.696, 30.36, 23.445], [5.249, 22.974, 23.445], [3.802, 20.512, 23.445], [8.144, 18.051, 23.445], [6.696, 15.589, 23.445], [5.249, 27.898, 23.445], [3.802, 25.436, 23.445], [8.144, 22.974, 23.445], [6.696, 20.512, 23.445], [8.144, 27.898, 23.445], [6.696, 25.436, 23.445]]}, "notes_on_the_results": {"warnings": ["By PET-MAD's energies of known phases, these two would react, by 0.73 eV an atom. This is their contact before any new phase has grown."]}, "run_times": ["search of a film's placings with PET-MAD (172 atoms): 117 s on 16 vCPUs (Intel Xeon).", "r²SCAN+rVV10 relaxation of a slab, 5 runs (64 to 172 atoms): 36 to 488 s each on 16 vCPUs (Intel Xeon).", "r²SCAN+rVV10 levels of a slab (172 atoms): 79 s on 16 vCPUs (AMD EPYC)."]}